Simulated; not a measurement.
{"formula": "Sr3Ru4O12", "space_group": "I4/mmm", "property": "electric field gradients and quadrupole couplings", "method": {"name": "r²SCAN", "program": "dft", "known_error": "In our tests on 74 crystals, none a known magnet or with a U, 83 quadrupole couplings lay typically 10% from the measured ones, but small ones can be far off, and in four salts with nearly degenerate d orbitals Fe's Mössbauer splittings were mostly 1.6 to 3 times too large."}, "notes": ["The gradients are for atoms at rest. Vzz is the tensor's principal value of largest size. A coupling is the size of eQVzz/h, for the isotope's tabulated quadrupole moment Q (Stone, IAEA, INDC(NDS)-0833, 2021). A site's number counts its element's sites in the structure's order.", "The gradients are those of the magnetic state, whose order, uneven filling of the orbitals or slight distortion can give a site a gradient or an asymmetry that the structure's symmetry forbids. Where it makes a site's atoms differ, the largest is given. An NQR line leaves out the hyperfine field of that order, which would split it.", "The remaining notes are on the crystal's structure and ground state.", "Without a U, r²SCAN can turn an insulating oxide or halide with moments into a metal.", "r²SCAN can give a metal moments that are too large, or that the real one lacks, and can choose the wrong order."], "caution": "Some of these results are doubtful; see the notes after them.", "values": {"sites": {"Sr1": {"Vzz_1e21_V_per_m2": -3.28, "asymmetry": 0.0, "isotope": "87Sr", "quadrupole_coupling_size_MHz": 24.2, "highest_NQR_line_MHz": 4.03}, "Sr2": {"Vzz_1e21_V_per_m2": -6.82, "asymmetry": 0.95, "isotope": "87Sr", "quadrupole_coupling_size_MHz": 50.3, "highest_NQR_line_MHz": 7.74}, "Ru": {"Vzz_1e21_V_per_m2": null}, "O1": {"Vzz_1e21_V_per_m2": 9.95, "asymmetry": 0.06, "Vzz_axis": "along c (towards a neighbouring Ru)", "isotope": "17O", "quadrupole_coupling_size_MHz": 6.16, "highest_NQR_line_MHz": 1.85}, "O2": {"Vzz_1e21_V_per_m2": 10.8, "asymmetry": 0.11, "Vzz_axis": "at right angles to c (towards a neighbouring Ru)", "isotope": "17O", "quadrupole_coupling_size_MHz": 6.69, "highest_NQR_line_MHz": 2.0}}}, "structure": {"cell": {"a": 7.796, "c": 7.73}, "sites": [["Sr", "2a", 0, 0, 0], ["Sr", "4c", 0, 0.5, 0], ["Ru", "8f", 0.25, 0.25, 0.25], ["O", "8h", 0.2788, 0.2788, 0], ["O", "16n", 0, 0.2568, 0.2126]], "relaxed_in": "r²SCAN", "starting_structure": "a calculated one from the Alexandria database"}, "ground_state": {"method": "r²SCAN", "program": "dft", "energy_above_hull_meV_per_atom": 57, "magnetic_order": "ferromagnetic", "kind_of_order_is_decided_in_this_method": false}, "notes_on_the_results": {"notes": ["In 10²¹ V/m², Vzz comes out as +0.98 (asymmetry 0.82) at Ru. That isn't given as a value, since it changes much with the k-points.", "By Löwdin's projections, O1's p orbital along the axis of Vzz holds 1.47 electrons, and the two across it 1.70 each on average; O2's p orbital along the axis of Vzz holds 1.47 electrons, and the two across it 1.72 each on average. These counts move charge from anions to cations, so they compare only between sites with like neighbours, and to about 0.03 electron. In our tests such counts followed large changes of a gradient, but not always those of about 10%.", "At Sr1 and Sr2, a coarser mesh of k-points may change the gradient by up to a quarter, or by 0.04 × 10²¹ V/m² where it is small.", "Where the asymmetry is near 1, Vzz's sign and axis say little.", "The remaining notes are on the crystal's structure and ground state.", "The crystal's relaxation began in space group Im-3 with 19 atoms in the primitive cell, and didn't keep that symmetry.", "The ground state leaves out spin–orbit coupling, which is strong on Ru, and can change or remove the moments, and with them the order and any gap."]}, "run_times": {"this_property": ["r²SCAN single point with electric field gradients, 2 runs (76 atoms, spin-polarised): 4.5 min (64 k-points) and 8.6 min (144 k-points) on 16 vCPUs (AMD EPYC).", "r²SCAN single point (76 atoms, 128 k-points, spin-polarised): 19 min on 16 vCPUs (AMD EPYC).", "Together these used 8.5 vCPU-hours."]}}